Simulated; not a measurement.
{"fragment": "OC(O)CCO", "formula": "C3O3", "face": "Ir(100)", "about": "Part of a network of reactions for the thermal atomic layer deposition of Ir on itself. The slab was cut from the crystal at rev-vdW-DF2's lattice (a = 3.859 Å), and is 7.7 Å thick, with its lowest 60% of atoms held. In rev-vdW-DF2 its surface energy is 22% above that of the lowest face that was tried, (111). In rev-vdW-DF2's tests of this slab with Cl, CO and an adatom, a finer k-mesh than the energies' moved an energy of adsorption by up to 0.009 eV (0.5%), a wider cell (where the site was the same) by 0.02 eV (0.9%), and more held layers by 0.06 eV (3.3%), where the percentages are of those energies' mean size. This face is as it was cut. A real clean Ir(100) takes on a denser, nearly hexagonal top layer, which many adsorbates undo, and which wasn't calculated.", "method": "Plane-wave PAW DFT. rev-vdW-DF2 made the structures and vibrations, from starts that learned potentials proposed, and r²SCAN+rVV10, optB88-vdW and RPBE are single points on those structures. optB88-vdW is close kin to rev-vdW-DF2, so their agreement shows little, and RPBE has no dispersion, so it binds large fragments too weakly. A star marks what is adsorbed. Each fragment is alone in its cell on a clean face, where a film that grows is crowded and rough. Energies are electronic, with no zero-point energy unless they say so. The slab is Ir80, with its lowest 48 atoms held, in a cell of 1.19 nm² by 25 Å, with a dipole correction. Its k-mesh is 2×2 shifted for structures and 3×3 shifted for energies, which are extrapolated from a Gaussian smearing of 0.2 eV. Each energy had a search for lower electronic states. rev-vdW-DF2's also tested for a magnet, and the other methods have spin only where it found one. Free molecules and solids were relaxed in rev-vdW-DF2 too, in cells and meshes of their own, and each method has one cutoff for them and the slab. Atoms count as bonded within 1.22 times the sum of their covalent radii plus 0.1 Å, and hollows of different stacking aren't told apart. Wavenumbers are with the slab held still, so by the reduced mass the stretch of a bond to one of its atoms is too low, by up to about half where that atom is much the lighter.", "search": "The learned potential PET-MAD relaxed 112 starts, which were made by docking it at random sites. It then tried 96 changes to the lowest. Another learned potential relaxed 144 more starts. DFT relaxed 5 of the proposed structures.", "known_errors": ["Against 9 binding energies of H, O and small molecules on Ru, Rh and Ir, derived from measurements, the mean absolute error was 0.33 eV (29% of the mean size) in rev-vdW-DF2, 0.49 (43%) in r²SCAN+rVV10, 0.33 (29%) in optB88-vdW and 0.29 (25%) in RPBE. In rev-vdW-DF2, all of them were too strong. RPBE's error is mostly that of NH₃ and two alkanes, which it binds too weakly or not at all. In rev-vdW-DF2, 7 differences between them of over 0.2 eV (0.61 on average) were 25% off, and 100% had the right sign. So rev-vdW-DF2 missed our pass mark (0.2 eV and 25%, with differences under 50% off and 85% right in sign). Trends between faces are barely tested. No measured case had a halogen, a precursor or a large ligand, or was on Mo or a compound.", "No measured case had B, Si, P, a bare cluster or a C–C scission, and the error in an energy of formation grows with each atom.", "A random 75 early fragments were searched again, about three times as hard and from another seed. In rev-vdW-DF2 that found a state over 0.1 eV lower (3% of a mean formation energy) in 6 of them, by at most 0.8 eV. The larger ones among them had had about 50 to 65 starts on PET-MAD, where later ones have 112."], "first_starts_that_became_something_else_on_PET-MAD": {"OCCCO* + O*": 1}, "formation_energy_eV": {"reaction": "3 H2O(g) + 3 CH4(g) → OC(O)CCO* + 9 H2(g)", "rev-vdW-DF2": 4.52, "r²SCAN+rVV10": 4.96, "optB88-vdW": 4.37, "RPBE": 6.03, "range": "1.66 eV, 33% of their mean size (0.59 eV without RPBE)", "signs": "agree"}, "in_rev-vdW-DF2": {"bonded": "C to 2 Ir; O to 2 Ir", "bonds_to_the_slab_Å": {"C3–Ir(s)": [2.12, 2.12], "O6–Ir(s)": [2.14, 2.14]}, "own_bonds_Å": {"O1–C2": 1.15, "C2–C3": 1.37, "C3–C4": 1.51, "C4–O5": 1.2, "C4–O6": 1.38}, "bader_charge_e": -0.63, "bader_charges_e": {"O1": -1.03, "C2": 1.0, "C3": -0.09, "C4": 1.54, "O5": -1.08, "O6": -0.97}, "work_function_eV": {"clean": 5.81, "with_it": 6.04}, "d_band_centre_of_the_bonded_atoms_when_clean_eV": -2.02, "largest_move_of_a_slab_atom_Å": 0.1, "wavenumbers_cm-1": "48 55 101 145 245 274 275 346 390 496 513 690 718 876 957 1133 1721 2088", "poses_and_their_eV_above_it_on_the_structures_mesh": [["C to 2 Ir; O to 2 Ir", 0.0], ["C to 1 Ir; C to 2 Ir; O to 2 Ir", 0.07], ["C to 1 Ir (×2); C to 2 Ir; O to 1 Ir (×2)", 0.12], ["C to 1 Ir; C to 2 Ir; O to 2 Ir", 0.17]], "structure_Å": "O1 0.00 0.00 3.21; C2 -0.86 0.00 2.44; C3 -1.98 0.00 1.64; C4 -3.27 0.00 2.42; O5 -3.35 0.00 3.62; O6 -4.40 0.00 1.63; Ir(s) -1.73 -1.40 0.07; Ir(s) -1.73 1.41 0.07; Ir(s) -4.50 -1.44 0.05; Ir(s) -4.50 1.44 0.05"}, "run_times": ["a search for a fragment's poses with the learned potential PET-MAD (86 atoms): 944 s on 16 vCPUs (Intel Xeon).", "relaxations with a learned potential, and not DFT (86 atoms): 17 s on one shared H100.", "rev-vdW-DF2 relaxation of a slab, 6 runs (80 to 86 atoms): 58 to 206 s each on 16 vCPUs (Intel Xeon).", "rev-vdW-DF2 single point on a slab, with a search for lower electronic states, 4 runs (80 to 86 atoms): 29 to 871 s each on 16 vCPUs (AMD EPYC, Intel Xeon).", "r²SCAN+rVV10 single point on a slab, with a search for lower electronic states, 2 runs (80 to 86 atoms): 193 to 738 s each on 16 vCPUs (AMD EPYC, Intel Xeon).", "optB88-vdW single point on a slab, with a search for lower electronic states, 2 runs (80 to 86 atoms): 49 to 161 s each on 16 vCPUs (AMD EPYC, Intel Xeon).", "RPBE single point on a slab, with a search for lower electronic states, 2 runs (80 to 86 atoms): 56 to 112 s each on 16 vCPUs (AMD EPYC, Intel Xeon).", "rev-vdW-DF2 force constants of an adsorbate by finite differences in the DFT code (86 atoms): 1,074 s on 16 vCPUs (Intel Xeon)."]}